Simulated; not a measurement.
{"formula": "BaEu2F8", "space_group": "C2/m", "property": "band gap", "method": {"name": "HSE06, without phonons or spin–orbit coupling", "program": "dft", "known_error": "We have no test on trivalent europium, whose empty 4f level may set the gap, and in our tests on three chalcogenides of divalent europium, whose gaps start from 4f levels, HSE06 was 1 to 1.5 eV narrower than the measured gap."}, "notes": ["HSE06 with spin–orbit coupling isn't set up here for magnets.", "Spin–orbit coupling, which is left out, splits a partly filled f shell, and may change this gap markedly.", "Coordinates of k are in the reciprocal axes of the conventional cell.", "The remaining notes are on the crystal's structure and ground state.", "r²SCAN puts Eu's filled 4f levels too high, which narrows the gap of a compound of divalent Eu or closes it, and its volume can be 5% too small. It also binds trivalent Eu too weakly, by about 0.6 eV for each Eu atom beyond its usual error, in our test against measurement.", "r²SCAN can choose the wrong magnetic order, or give one to a crystal that really has none."], "caution": "The crystal's structure or ground state is in some doubt; see the notes after the results.", "values": {"band_gap_eV": 5.25, "gap_type": "indirect, but nearly direct", "valence_top_at": "Γ", "conduction_bottom_at": "zone-boundary point k = (0.5, 0.5, 0)", "least_direct_gap_eV": 5.26, "least_direct_gap_at": "Γ", "band_gap_with_spin_orbit_eV": null}, "structure": {"cell": {"a": 7.095, "b": 10.665, "c": 4.341, "beta": 100.24}, "sites": [["Ba", "2a", 0, 0, 0], ["Eu", "4h", 0, 0.3238, 0.5], ["F", "4g", 0, 0.2554, 0], ["F", "4i", 0.3844, 0, 0.2185], ["F", "8j", 0.1869, 0.1386, 0.5683]], "relaxed_in": "r²SCAN", "starting_structure": "a calculated one, made by putting other elements into a structure from the Materials Project or the Crystallography Open Database and relaxing it with the learned potential PET-OMat"}, "ground_state": {"method": "r²SCAN", "program": "dft", "energy_above_hull_meV_per_atom": 0, "band_gap_eV": 0.99, "magnetic_order": "antiferromagnetic", "kind_of_order_is_decided_in_this_method": false}, "notes_on_the_results": {"notes": ["The remaining notes are on the crystal's structure and ground state.", "Its Eu has a moment of about 6 μB, which marks it as trivalent, or nearly so. The real trivalent ion has no moment in its ground state, since its orbital moment, which is left out here, cancels its spin. r²SCAN also puts its one empty majority-spin 4f level at or just above the Fermi level, which closes any real gap or makes it far too narrow.", "The magnetic order is undecided, since the lowest states are too close to rank with confidence.", "The gap depends on the order: in r²SCAN and on the same k-points, another state, with a net moment of 12.0 μB per formula unit, has a gap that is 0.07 eV narrower."]}, "run_times": {"this_property": ["HSE06 single point with band energies (11 atoms, 45 k-points, bands at 6 k-points, spin-polarised): 46 s on 16 vCPUs (Intel Xeon)."]}}